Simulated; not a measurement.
{"formula": "Ca2CoIr2", "space_group": "Immm", "property": "electric field gradients and quadrupole couplings", "method": {"name": "r²SCAN", "program": "dft", "known_error": "These runs use the DFT code's usual PAW data, as the ground state did."}, "notes": ["The gradients are for atoms at rest. Vzz is the tensor's principal value of largest size. A coupling is the size of eQVzz/h, for the isotope's tabulated quadrupole moment Q (Stone, IAEA, INDC(NDS)-0833, 2021).", "Spin–orbit coupling is left out, which can move the gradients at and beside Ir. In our tests it moved some heavy elements' by next to nothing, and Bi's in Bi₂Se₃ by over half.", "The gradients are those of the magnetic state, whose order, uneven filling of the orbitals or slight distortion can give a site a gradient or an asymmetry that the structure's symmetry forbids. Where it makes a site's atoms differ, the largest is given. An NQR line leaves out the hyperfine field of that order, which would split it.", "The remaining notes are on the crystal's structure and ground state.", "r²SCAN puts the magnetic metals Cr, Fe and Co too low in energy beside many of their compounds, so one that has been made can seem unstable, most of all where that element is among its competing phases.", "r²SCAN can give a metal moments that are too large, or that the real one lacks, and can choose the wrong order."], "caution": "Some of these results are doubtful; see the notes after them.", "values": {"sites": {"Ca": {"Vzz_1e21_V_per_m2": -3.69, "asymmetry": 0.68, "isotope": "43Ca", "quadrupole_coupling_size_MHz": 3.64, "highest_NQR_line_MHz": 0.742}, "Co": {"Vzz_1e21_V_per_m2": 1.79, "asymmetry": 0.77, "isotope": "59Co", "quadrupole_coupling_size_MHz": 18.2, "highest_NQR_line_MHz": 3.64}, "Ir": {"Vzz_1e21_V_per_m2": 17.4, "asymmetry": 0.25, "Vzz_axis": "along c", "isotope": "191Ir", "quadrupole_coupling_size_MHz": 343, "highest_NQR_line_MHz": 173}}}, "structure": {"cell": {"a": 4.249, "b": 5.148, "c": 9.133}, "sites": [["Ca", "4i", 0, 0, 0.303], ["Co", "2b", 0, 0.5, 0.5], ["Ir", "4g", 0, 0.26, 0]], "relaxed_in": "r²SCAN", "starting_structure": "a calculated one from the Alexandria database"}, "ground_state": {"method": "r²SCAN", "program": "dft", "energy_above_hull_meV_per_atom": 5, "magnetic_order": "antiferromagnetic"}, "notes_on_the_results": {"notes": ["By Löwdin's projections in the DFT code, Ir's d orbitals hold 8.12 electrons, and dxy + dx²−y² − (dxz + dyz)/2 − dz² is −0.24, with z along the axis of Vzz. These counts move charge from anions to cations, so they compare only between sites with like neighbours, and to about 0.03 electron. A positive imbalance makes Vzz more positive, but uneven p orbitals, which aren't counted, often outweigh it.", "The gradient at Ir is less sure than the known error says.", "At Ca and Co, a coarser mesh of k-points may change the gradient by up to a quarter, or by 0.04 × 10²¹ V/m² where it is small."]}, "run_times": {"this_property": ["r²SCAN single point with electric field gradients (10 atoms, 2,000 k-points, spin-polarised): 9.2 min on 16 vCPUs (Intel Xeon).", "r²SCAN single point with electric field gradients on a coarser k-mesh as a check (10 atoms, 1,000 k-points, spin-polarised): 2.6 min on 16 vCPUs (Intel Xeon).", "r²SCAN single point (10 atoms, 432 k-points, spin-polarised): 72 s on 16 vCPUs (AMD EPYC).", "Together these used 3.5 vCPU-hours."]}}